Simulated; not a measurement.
{"formula": "Na3VO3S", "space_group": "R3c", "property": "electronic permittivity and Born charges", "method": {"name": "HSE06 perturbation theory, with the ions held, on the structure from r²SCAN", "program": "dft", "known_error": "In our tests of HSE06 on 19 crystals without moments, the electronic permittivity was typically 2% from the measured one, and at worst 35% too low."}, "notes": ["The indices and the reflectance, at normal incidence, hold well below the gap and above the vibrations, and the polarisability is by Clausius and Mossotti's relation. A single permittivity is a mean over directions, and the single index and the reflectance follow from the mean electronic permittivity. The principal indices are listed lowest first, and the birefringence is their spread.", "Tensors have x along a and y in the plane of a and b, and a Born tensor is that of the atom at its site's listed position, with a row for each direction of the field.", "The structure's stability wasn't tested in HSE06.", "The remaining notes are on the crystal's structure and ground state.", "In a chromate or an alkali metal's vanadate, the gap in r²SCAN can be too wide, as four were by 15 to 23% in our tests."], "values": {"electronic_permittivity": 3.05, "refractive_index": 1.75, "principal_refractive_indices": [1.698, 1.698, 1.836], "birefringence": 0.138, "reflectance_below_the_gap": 0.074, "electronic_polarisability_Å3_per_formula_unit": 12.3, "electronic_permittivity_tensor": [[2.88, 0, 0], [0, 2.88, 0], [0, 0, 3.37]], "born_charges_e": [{"site": "Na", "mean": 1.12, "tensor": [[1.2, 0.01, -0.05], [-0.01, 1.15, -0.19], [-0.17, 0.05, 1.03]]}, {"site": "V", "mean": 3.01, "tensor": [[2.87, -0.04, 0], [0.04, 2.87, 0], [0, 0, 3.3]]}, {"site": "O", "mean": -1.62, "tensor": [[-1.32, 0.84, -0.32], [0.79, -2.23, 0.6], [-0.47, 0.88, -1.32]]}, {"site": "S", "mean": -1.51, "tensor": [[-1.06, 0.1, 0], [-0.1, -1.06, 0], [0, 0, -2.41]]}]}, "structure": {"cell": {"a": 8.51, "c": 12.164}, "sites": [["Na", "18b", -0.0003, 0.309, 0], ["V", "6a", 0, 0, 0.2176], ["O", "18b", 0.0002, 0.1888, 0.1742], ["S", "6a", 0, 0, 0.4009]], "relaxed_in": "r²SCAN", "starting_structure": "a calculated one from the Materials Project"}, "ground_state": {"method": "r²SCAN", "program": "dft", "energy_above_hull_meV_per_atom": 0, "magnetic_order": "none"}, "run_times": {"this_property": ["HSE06 single point (16 atoms, 3×3×3 k-mesh): 17 s on 16 vCPUs (AMD EPYC).", "HSE06 DFPT permittivity and Born charges with their ground state (16 atoms, 3×3×3 k-mesh, further k-points of its own for the field's response): 55 s on 16 vCPUs (AMD EPYC).", "Together these used 19 vCPU-minutes."]}}